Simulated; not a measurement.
{"formula": "ThRhSi3", "space_group": "I4mm", "property": "surface energy and work function", "of": {"face": "(0 0 1)", "terminations": ["Th, with Si at 0.86 Å beneath it as cut", "Rh, with 2 Si at 1.05 Å beneath it as cut"]}, "method": {"name": "r²SCAN on a slab", "program": "dft", "known_error": "In our r²SCAN tests, work functions were 0.2 eV too low on average and up to 0.7 (37 faces of 16 crystals), and five elements' mean surface energies within 21% of measurement; compounds' are untested."}, "notes": ["The surface stress is rough: in our test on one face of a metal, it went from 0.8 to 1.9 N/m with the mesh and the thickness.", "The cut breaks 22.0 Th–Rh (3.37 Å), 22.0 Th–Si (3.33 Å) and 5.5 Rh–Si (2.37 Å) bonds per nm², for the two new faces together.", "The slab's two sides differ, so its energy and stress are their means, and any pair of numbers is in the order of the terminations.", "The slab is bare and stoichiometric. A learned potential (PET-OMat) chose its cut and starting positions, from which r²SCAN relaxed it, with its middle held. A reconstruction may have been missed, and no other thickness was tried.", "The values leave out spin–orbit coupling."], "caution": "Some of these results are doubtful; see the notes after them.", "structure": {"cell": {"a": 4.262, "c": 9.665}, "sites": [["Th", "2a", 0, 0, 0], ["Rh", "2a", 0, 0, 0.3439], ["Si", "2a", 0, 0, 0.5894], ["Si", "4b", 0, 0.5, 0.2357]], "relaxed_in": "r²SCAN", "starting_structure": "a calculated one from the Materials Project", "slab": {"atoms": 15, "thickness_A": 14.5, "surface_cell": {"a": 4.26, "b": 4.26, "gamma": 90.0}}}, "values": {"mean_surface_energy_J_per_m2": 1.84, "work_function_eV": [2.73, 4.42], "mean_tensile_surface_stress_averaged_over_directions_N_per_m": 1.4, "outer_atoms_move_out_from_slab_middle_A": [{"Th": -0.15}, {"Rh": -0.1}]}, "ground_state": {"method": "r²SCAN", "program": "dft", "energy_above_hull_meV_per_atom": 0, "magnetic_order": "none"}, "notes_on_the_results": {"notes": ["The final run, on a finer mesh than the relaxation's, leaves forces of up to 0.11 eV/Å, so the moves are rough."]}, "run_times": {"this_property": ["The learned potential PET-OMat, first guess at the structure, which DFT may not use (5 atoms): 6 s on 4 vCPUs (Intel Xeon).", "The learned potential PET-OMat, screening and relaxations of candidate slabs, 3 runs (at most 112 atoms): from 39 s (1 face) to 2.9 min (12 faces) on 16 vCPUs (AMD EPYC), summing to 4.5 min.", "r²SCAN relaxation in a fixed cell, 4 runs (cell with vacuum): from 18 s (15 atoms, 81 k-points, 5 steps) to 81 s (40 atoms, 36 k-points, 7 steps) on 16 vCPUs (AMD EPYC), summing to 3.0 min.", "r²SCAN single point, 5 runs: from 23 s (5 atoms, 2,418 k-points) to 77 s (40 atoms, 78 k-points, cell with vacuum) on 16 vCPUs (AMD EPYC), summing to 3.7 min.", "r²SCAN single point, 3 runs: from 45 s (15 atoms, 169 k-points, cell with vacuum) to 64 s (5 atoms, 2,873 k-points) on 4 vCPUs (AMD EPYC), summing to 2.8 min.", "Together these used 3.2 vCPU-hours.", "These runs were for 4 cuts of its faces together."]}}